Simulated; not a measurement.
{"material": "amorphous SiO₂/largely crystalline HfO₂ with an oxide layer of 50% Mg and 50% V, at 3.6×10¹⁴ cations/cm²", "family": "thinner and thicker dipole layers between amorphous silica and largely crystalline hafnia", "design": {"dopant": "V", "codopant": "Mg", "share": 50, "cations": 4}, "added_cations_1e14_per_cm2": {"Mg": 1.81, "V": 1.81}, "method": "Learned potentials made this structure. NEP89 quenched the two films, and PET-MAD relaxed them, and then, with every mass set to 25 u, melted the middle of the stack at 5000 K, held it at 3200 K for 4.5 ps, cooled it to 1400 K in 9 ps and then to 100 K, and relaxed it. r²SCAN at 500 eV (PAW, Γ point, dipole correction) then relaxed it for up to 12 steps, towards 0.12 eV/Å. Atoms tagged 0 stayed where the potentials put them, and those tagged 2 moved as one body. The undoped stacks' and crystalline oxides' values were calculated beforehand in the DFT code, with the same PAW files. A threshold shift is the vacuum step of a blank, which is the same stack with a layer of HfO₂, less this stack's. The blank's layer has as many cations as this one. What HSE06 adds to the blank is taken from a blank with eight. No cell was tested for whether bonds still join the silica to the hafnia.", "check_against_measurements": "At this dose the method failed its check. With La, Al and Y, mean shifts from the blank were 0.165 V off, where predicting no shift gives 0.166, though the three came out in the measured order. From the stack with no layer, which wasn't the check's zero, they were 0.05 V off. The measured values were interpolated or scaled from other doses, and the other elements and quantities are unchecked at this one. Measured with Mg alone, in other stacks: −0.2 V (Ritzenthaler et al., ICICDT 2015) and −0.5 V (Sato et al., VLSI Symposium 2008), both at unknown doses. No measured shift was compared for V.", "limits": "There is no silicon channel, gate metal or fixed charge, and the layer was put at the interface by hand. The potentials have no explicit long-range electrostatics. PET-MAD's energies favour large dipoles more than r²SCAN's do, so it probably exaggerates differences between layers. The slab's free faces can set its gap. The melt's height is fixed by an assumed volume for each oxide, which the added thickness mostly repeats.", "note": "This is one small glass. Its step scatters from glass to glass by 0.6 to 1.2 V, depending on the layer, so only the mean of many is a prediction. A state's shares are as the DFT code divides it among the atoms, and another division would give other shares.", "zero_of_the_shifts": "The blank only adds HfO₂ to HfO₂, which should shift nothing, yet its vacuum step lies 0.21 ± 0.05 V from that of the stack with no layer, for an unknown cause. So the zero of these shifts is unsure by about that much, and those from the blank were mostly more negative than the measured ones. This layer's mean shift is negative from the blank and positive from the stack with no layer, so the calculation doesn't show which way it moves a threshold.", "threshold_shift_of_all_cells_V": {"mean": -0.188, "standard_error": 0.069, "cells": 125, "mean_from_the_stack_with_no_layer": 0.022}, "r2SCAN": {"vacuum_step_hafnia_less_silica_eV": -1.995, "slab_gap_eV": 2.209, "highest_filled_state_shares": {"O": 0.94, "Si": 0.04, "Hf": 0.01, "V": 0.0, "Mg": 0.01}, "lowest_empty_state_shares": {"O": 0.27, "Si": 0.01, "Hf": 0.04, "V": 0.69, "Mg": 0.0}, "threshold_shift_V": 0.808, "largest_force_left_eV_per_angstrom": 0.076, "dopants": {"Mg": {"effective_coordination_number": 4.67, "oxygen_bond_angstrom": 2.032, "share_of_its_oxygens_on_Si": 0.7, "share_of_its_oxygens_on_Hf": 0.4}, "V": {"effective_coordination_number": 3.45, "oxygen_bond_angstrom": 1.694, "share_of_its_oxygens_on_Si": 0.38, "share_of_its_oxygens_on_Hf": 0.38}}, "Si_O_Si_bridges": 41, "oxygens_on_one_Si": 14, "O_O_bonds": 0}, "structure_from_the_learned_potentials": {"cell_angstrom": [10.5, 10.5, 28.0], "elements": "O O O O O O Si O O O O O Si Si O O Si O O Si O O Si Si O O O Si O Si Si O O O O O Si O O O Si O O Si Si Si O Si Si Si Si Si O O Si Si O O O O O Si O O Si O O O O O O O Hf O Hf Hf O Hf Hf Hf O Hf O O O O O O O Hf Hf O Hf Hf O O O O Hf O O O Hf O O O O Hf O O O O O Hf O O O Hf Hf Hf O Hf O O O Hf Hf O O O O O O O O O O Hf Hf O O O Hf O O O O O V O Mg O O Mg V", "tags": "11011101000011110100001111110101011001101010001011111001111110011000000121112121222212212121211121221121211211122111211112222122112212222121112211111111111", "positions_angstrom": [[8.882, 2.393, 11.719], [4.153, 1.925, 12.918], [5.738, 10.232, 6.321], [2.394, 7.641, 11.812], [3.78, 3.582, 14.91], [4.361, 0.596, 10.658], [6.43, 6.566, 7.55], [8.222, 8.845, 12.255], [1.25, 0.537, 7.435], [0.655, 1.933, 5.314], [3.642, 8.702, 6.76], [6.142, 5.999, 9.071], [4.964, 2.711, 15.464], [5.27, 7.044, 10.015], [10.058, 1.319, 9.103], [5.882, 10.226, 12.482], [0.728, 7.141, 7.951], [2.205, 1.732, 9.53], [9.621, 7.134, 5.404], [8.644, 1.46, 8.289], [10.139, 5.967, 7.708], [3.02, 0.403, 5.642], [3.462, 6.564, 12.367], [7.86, 3.159, 15.317], [2.839, 5.096, 12.767], [9.906, 0.388, 13.008], [7.641, 0.2, 10.674], [5.753, 6.338, 14.155], [0.461, 9.756, 5.209], [6.931, 9.47, 11.484], [0.999, 1.764, 8.471], [4.552, 6.267, 11.217], [2.16, 6.698, 7.298], [1.001, 7.375, 9.528], [6.255, 2.221, 11.522], [4.944, 6.432, 6.835], [1.363, 0.512, 5.818], [7.766, 2.394, 9.296], [6.925, 7.492, 14.286], [7.773, 0.113, 8.063], [3.22, 0.433, 9.586], [8.379, 9.39, 5.892], [8.89, 2.324, 14.401], [7.14, 9.61, 6.949], [4.124, 10.233, 6.699], [3.674, 7.267, 7.47], [5.147, 1.117, 15.543], [10.28, 2.947, 6.299], [9.721, 9.337, 12.604], [6.962, 8.508, 15.548], [1.524, 8.409, 10.657], [7.647, 1.836, 10.819], [0.641, 2.807, 13.166], [0.056, 8.493, 7.355], [9.87, 8.713, 5.902], [5.106, 1.116, 11.995], [5.422, 8.915, 15.872], [0.229, 9.013, 11.399], [5.172, 1.522, 19.093], [8.36, 4.672, 15.581], [1.212, 4.687, 15.341], [9.252, 5.818, 6.352], [8.962, 2.128, 6.837], [6.152, 8.308, 10.598], [9.721, 1.998, 13.045], [9.746, 4.379, 5.708], [3.961, 7.389, 9.066], [6.796, 8.162, 7.613], [7.65, 5.815, 6.757], [4.055, 0.388, 8.192], [0.745, 3.134, 7.614], [2.343, 9.612, 9.946], [5.12, 6.602, 21.261], [8.618, 6.937, 19.112], [4.853, 0.001, 17.116], [8.578, 5.814, 17.175], [5.119, 2.718, 22.734], [6.898, 8.57, 18.776], [3.369, 4.014, 22.364], [1.607, 0.191, 17.42], [1.62, 2.719, 22.737], [6.871, 9.266, 22.362], [10.37, 0.236, 20.976], [6.869, 2.765, 20.78], [7.37, 7.611, 16.937], [5.122, 7.971, 22.732], [5.119, 10.411, 22.786], [3.18, 9.204, 16.997], [3.368, 2.764, 20.779], [1.393, 5.607, 17.095], [3.37, 9.265, 22.362], [10.294, 6.937, 16.968], [6.867, 4.015, 22.364], [0.002, 2.818, 18.65], [7.775, 2.28, 16.741], [6.373, 3.154, 14.727], [3.37, 0.237, 20.972], [8.617, 1.927, 19.088], [8.618, 6.601, 21.262], [10.373, 8.015, 20.776], [1.569, 9.345, 18.917], [8.799, 9.536, 18.762], [10.37, 9.262, 22.363], [1.621, 1.583, 19.16], [3.371, 5.487, 20.975], [1.805, 7.418, 15.424], [6.806, 10.429, 17.761], [1.619, 6.601, 21.26], [7.116, 4.756, 18.083], [10.037, 4.582, 17.885], [0.218, 5.428, 13.047], [8.62, 7.97, 22.733], [8.619, 10.412, 22.791], [6.717, 2.809, 18.602], [4.274, 7.153, 13.697], [3.337, 6.431, 17.308], [10.371, 2.762, 20.782], [8.664, 0.32, 17.082], [10.335, 8.163, 18.672], [3.492, 2.774, 18.672], [10.426, 9.404, 16.863], [5.121, 1.352, 21.261], [3.371, 8.014, 20.777], [1.619, 5.16, 22.787], [5.119, 5.161, 22.789], [5.175, 5.398, 17.64], [1.62, 1.351, 21.264], [8.621, 2.72, 22.737], [5.109, 3.254, 17.065], [4.887, 4.153, 19.212], [8.616, 5.161, 22.79], [6.868, 5.487, 20.974], [1.503, 6.786, 19.065], [6.873, 8.015, 20.776], [1.619, 7.969, 22.731], [6.872, 0.239, 20.974], [1.621, 10.41, 22.789], [3.304, 8.042, 18.69], [10.369, 4.015, 22.366], [8.032, 9.718, 15.509], [4.953, 9.27, 18.874], [3.233, 1.31, 17.253], [8.622, 1.352, 21.265], [10.367, 5.487, 20.976], [5.271, 6.87, 19.044], [1.566, 10.075, 15.154], [5.923, 5.18, 13.144], [10.472, 1.462, 17.154], [1.28, 4.429, 13.622], [5.378, 6.042, 15.725], [3.785, 7.728, 15.597], [1.945, 3.956, 18.146], [10.186, 8.46, 13.925], [4.548, 3.803, 13.087], [0.696, 8.694, 15.31]]}, "structure_after_r2SCAN": {"cell_angstrom": [10.5, 10.5, 28.0], "elements": "O O O O O O Si O O O O O Si Si O O Si O O Si O O Si Si O O O Si O Si Si O O O O O Si O O O Si O O Si Si Si O Si Si Si Si Si O O Si Si O O O O O Si O O Si O O O O O O O Hf O Hf Hf O Hf Hf Hf O Hf O O O O O O O Hf Hf O Hf Hf O O O O Hf O O O Hf O O O O Hf O O O O O Hf O O O Hf Hf Hf O Hf O O O Hf Hf O O O O O O O O O O Hf Hf O O O Hf O O O O O V O Mg O O Mg V", "tags": "11011101000011110100001111110101011001101010001011111001111110011000000121112121222212212121211121221121211211122111211112222122112212222121112211111111111", "positions_angstrom": [[8.679, 2.375, 11.793], [4.057, 1.745, 12.985], [5.738, 10.232, 6.321], [2.33, 7.588, 11.807], [3.475, 3.33, 14.982], [4.265, 0.433, 10.703], [6.43, 6.566, 7.55], [8.155, 8.771, 12.217], [1.25, 0.537, 7.435], [0.655, 1.933, 5.314], [3.642, 8.702, 6.76], [6.142, 5.999, 9.071], [4.638, 2.42, 15.536], [5.226, 6.99, 10.034], [10.056, 1.329, 9.105], [5.849, 10.16, 12.512], [0.728, 7.141, 7.951], [2.203, 1.7, 9.531], [9.621, 7.134, 5.404], [8.644, 1.46, 8.289], [10.139, 5.967, 7.708], [3.02, 0.403, 5.642], [3.348, 6.463, 12.369], [7.559, 2.871, 15.433], [2.657, 5.016, 12.798], [9.786, 0.357, 12.984], [7.558, 0.158, 10.667], [5.507, 6.114, 14.269], [0.461, 9.756, 5.209], [6.866, 9.419, 11.477], [0.999, 1.764, 8.471], [4.486, 6.214, 11.242], [2.16, 6.698, 7.298], [0.956, 7.324, 9.539], [6.089, 2.14, 11.456], [4.944, 6.432, 6.835], [1.363, 0.512, 5.818], [7.737, 2.365, 9.303], [6.71, 7.228, 14.426], [7.773, 0.113, 8.063], [3.178, 0.368, 9.568], [8.379, 9.39, 5.892], [8.622, 2.123, 14.477], [7.14, 9.61, 6.949], [4.124, 10.233, 6.699], [3.674, 7.267, 7.47], [4.799, 0.828, 15.67], [10.28, 2.947, 6.299], [9.636, 9.308, 12.563], [6.696, 8.232, 15.694], [1.472, 8.375, 10.65], [7.519, 1.794, 10.809], [0.377, 2.817, 13.283], [0.056, 8.493, 7.355], [9.87, 8.713, 5.902], [5.015, 1.004, 12.012], [5.151, 8.632, 16.005], [0.189, 9.003, 11.395], [4.856, 1.204, 19.228], [8.034, 4.39, 15.735], [1.025, 4.595, 15.462], [9.252, 5.818, 6.352], [8.962, 2.128, 6.837], [6.087, 8.26, 10.611], [9.497, 1.942, 13.115], [9.746, 4.379, 5.708], [3.961, 7.389, 9.066], [6.796, 8.162, 7.613], [7.65, 5.815, 6.757], [4.055, 0.388, 8.192], [0.745, 3.134, 7.614], [2.267, 9.556, 9.874], [4.788, 6.257, 21.407], [8.289, 6.606, 19.264], [4.55, -0.295, 17.242], [8.262, 5.505, 17.335], [4.787, 2.373, 22.88], [6.588, 8.257, 18.927], [3.037, 3.669, 22.51], [1.299, -0.121, 17.579], [1.288, 2.374, 22.882], [6.539, 8.92, 22.508], [10.038, -0.11, 21.122], [6.537, 2.42, 20.926], [7.088, 7.328, 17.082], [4.79, 7.625, 22.878], [4.787, 10.066, 22.932], [2.884, 8.902, 17.148], [3.036, 2.418, 20.925], [1.065, 5.249, 17.332], [3.038, 8.92, 22.508], [10.008, 6.584, 17.156], [6.535, 3.669, 22.51], [-0.333, 2.479, 18.812], [7.476, 1.98, 16.855], [6.07, 2.862, 14.848], [3.038, -0.108, 21.118], [8.274, 1.595, 19.229], [8.286, 6.256, 21.408], [10.041, 7.67, 20.921], [1.252, 8.995, 19.063], [8.494, 9.208, 18.906], [10.038, 8.917, 22.509], [1.292, 1.235, 19.32], [3.039, 5.142, 21.121], [1.533, 7.375, 15.396], [6.496, 10.122, 17.915], [1.287, 6.256, 21.406], [6.772, 4.446, 18.204], [9.693, 4.232, 18.044], [0.046, 5.45, 13.204], [8.288, 7.624, 22.879], [8.287, 10.066, 22.937], [6.387, 2.507, 18.724], [4.093, 6.994, 13.767], [2.986, 6.129, 17.407], [10.038, 2.417, 20.928], [8.356, 0.016, 17.245], [10.026, 7.838, 18.808], [3.17, 2.439, 18.829], [10.139, 9.072, 16.978], [4.789, 1.006, 21.407], [3.039, 7.669, 20.923], [1.287, 4.815, 22.933], [4.787, 4.816, 22.934], [4.829, 5.078, 17.73], [1.287, 1.006, 21.409], [8.289, 2.375, 22.882], [4.765, 2.959, 17.164], [4.554, 3.833, 19.326], [8.284, 4.815, 22.936], [6.536, 5.142, 21.12], [1.195, 6.434, 19.231], [6.541, 7.67, 20.922], [1.287, 7.624, 22.877], [6.54, -0.106, 21.12], [1.288, 10.065, 22.935], [2.999, 7.724, 18.823], [10.036, 3.67, 22.512], [7.757, 9.448, 15.66], [4.642, 8.944, 19.019], [2.925, 0.992, 17.425], [8.29, 1.007, 21.411], [10.035, 5.142, 21.122], [4.92, 6.524, 19.17], [1.281, 10.045, 15.356], [5.662, 4.95, 13.265], [10.151, 1.14, 17.326], [1.084, 4.402, 13.726], [5.076, 5.811, 15.833], [3.505, 7.453, 15.694], [1.587, 3.581, 18.32], [10.027, 8.439, 13.899], [4.257, 3.63, 13.186], [0.442, 8.626, 15.344]]}, "run_times": ["melt and quench of 2 cells with the learned potential PET-MAD, 64 runs (155 atoms): 1,816 to 5,618 s each on 4 vCPUs (AMD EPYC, Intel Xeon).", "r²SCAN relaxation, 128 runs (155 atoms): 90 to 798 s each on 16 vCPUs (AMD EPYC, Intel Xeon).", "HSE06 single point, 4 runs (155 atoms): 434 to 780 s each on 16 vCPUs (AMD EPYC)."]}